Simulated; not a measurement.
{"formula": "Pt2CuSn", "space_group": "P4/mmm", "property": "electric field gradients and quadrupole couplings", "method": {"name": "r²SCAN", "program": "dft", "known_error": "These runs use's own PAW data, which differ from the ground state's."}, "notes": ["The gradients are for atoms at rest. Vzz is the tensor's principal value of largest size. A coupling is the size of eQVzz/h, for the isotope's tabulated quadrupole moment Q (Stone, IAEA, INDC(NDS)-0833, 2021).", "Spin–orbit coupling is left out, which can move the gradients at and beside Pt and Sn. In our tests it moved some heavy elements' by next to nothing, and Bi's in Bi₂Se₃ by over half.", "We haven't compared a gradient at Pt with measurement, so the known error doesn't cover it."], "caution": "Some of these results are doubtful; see the notes after them.", "values": {"sites": {"Pt": {"Vzz_1e21_V_per_m2": -16.1, "asymmetry": 0.75, "Vzz_axis": "at right angles to c"}, "Cu": {"Vzz_1e21_V_per_m2": -4.86, "asymmetry": 0.0, "isotope": "63Cu", "quadrupole_coupling_size_MHz": 25.9, "highest_NQR_line_MHz": 12.9}, "Sn": {"Vzz_1e21_V_per_m2": -5.34, "asymmetry": 0.0}}}, "structure": {"cell": {"a": 4.01, "c": 3.867}, "sites": [["Pt", "2e", 0, 0.5, 0.5], ["Cu", "1a", 0, 0, 0], ["Sn", "1c", 0.5, 0.5, 0]], "relaxed_in": "r²SCAN", "starting_structure": "a calculated one from the Alexandria database"}, "ground_state": {"method": "r²SCAN", "program": "dft", "energy_above_hull_meV_per_atom": 60, "magnetic_order": "none"}, "notes_on_the_results": {"notes": ["By Löwdin's projections in the DFT code, Pt's d orbitals hold 9.12 electrons, and dxy + dx²−y² − (dxz + dyz)/2 − dz² is −0.05, with z along the axis of Vzz. These counts move charge from anions to cations, so they compare only between sites with like neighbours, and to about 0.03 electron. A positive imbalance makes Vzz more positive, but uneven p orbitals, which aren't counted, often outweigh it.", "The gradient at Pt is what is left of large parts that cancel.", "At Cu and Sn, a coarser mesh of k-points may change the gradient by up to a quarter, or by 0.04 × 10²¹ V/m² where it is small.", "The remaining notes are on the crystal's structure and ground state.", "Another structure of this formula, one from Alexandria in space group I4/mmm, lies 17 meV per atom below the crystal."]}, "run_times": {"this_property": ["r²SCAN single point with electric field gradients (4 atoms, 15,680 k-points): 2.6 min on 4 vCPUs (Intel Xeon).", "r²SCAN single point with electric field gradients on a coarser k-mesh as a check (4 atoms, 6,000 k-points): 54 s on 4 vCPUs (Intel Xeon).", "r²SCAN single point (4 atoms, 3,380 k-points): 18 s on 4 vCPUs (Intel Xeon).", "Together these used 15 vCPU-minutes."]}}